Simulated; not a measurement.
{"formula": "AuAlS2", "space_group": "R-3m", "property": "Seebeck coefficient against doping and temperature", "of": {"carriers": "holes"}, "method": {"name": "Boltzmann equation at a constant relaxation time, on HSE06's bands with spin–orbit coupling, as our own script fitted them to its levels and r²SCAN's", "program": "The DFT code and BoltzTraP2 26.3.1", "known_error": "In our only tests with gaps over 1 eV in r²SCAN, on three oxides and TiCoSb, whose gaps reach 2.2 eV, it fell short of all 14 measured coefficients, typically by a third."}, "notes": ["BoltzTraP2 interpolated the bands from 579 k-points that symmetry leaves distinct, and misses further points near the edges by about 1 meV.", "Each mass is that of one parabolic band with as many holes and the same conductivity or Seebeck coefficient.", "The values without an axis are for grains of all orientations side by side.", "While one sign of carrier conducts, the coefficient depends on how the relaxation time changes with energy, and not on its length. The second set of values has scattering in proportion to the density of states, which in doped crystals missed measurements by more, nearly always falling short, and sometimes had the wrong sign.", "Doping only moves the Fermi level in the static crystal's bands, which is crude at 10²¹ per cm³. Phonon drag and polarons are left out, and whether the crystal can be so doped or so heated isn't calculated.", "The remaining notes are on the crystal's structure and ground state.", "The gap in r²SCAN is typically 20 to 30% too narrow, by our tests."], "caution": "Some of these results are doubtful; see the notes after them.", "values": {"net_doping_per_cm3": [1e+18, 1e+19, 1e+20, 1e+21], "seebeck_coefficient_microvolt_per_K": {"300 K": [621, 424, 233, 88], "600 K": [733, 535, 340, 170], "900 K": [800, 602, 406, 221]}, "seebeck_coefficient_with_scattering_by_density_of_states_microvolt_per_K": {"300 K": [560, 363, 178, 38], "600 K": [658, 460, 266, 94], "900 K": [724, 526, 330, 151]}, "seebeck_coefficient_by_axis_microvolt_per_K": {"a": {"300 K": [619, 422, 230, 86], "600 K": [730, 532, 337, 169], "900 K": [800, 602, 405, 221]}, "c": {"300 K": [626, 428, 237, 92], "600 K": [737, 539, 344, 172], "900 K": [802, 604, 407, 220]}}, "conductivity_over_relaxation_time_1e18_per_ohm_m_s": {"300 K": [0.042, 0.42, 4.1, 35], "600 K": [0.036, 0.36, 3.5, 32], "900 K": [0.032, 0.31, 3.1, 30]}, "conductivity_over_relaxation_time_by_axis_1e18_per_ohm_m_s": {"a": {"300 K": [0.042, 0.42, 4.1, 34], "600 K": [0.035, 0.35, 3.5, 31], "900 K": [0.031, 0.31, 3.0, 29]}, "c": {"300 K": [0.042, 0.42, 4.2, 37], "600 K": [0.037, 0.37, 3.7, 34], "900 K": [0.033, 0.33, 3.3, 31]}}, "fermi_level_below_the_valence_band_top_eV": {"300 K": [-0.12, -0.06, 0.0, 0.12], "600 K": [-0.31, -0.19, -0.07, 0.08], "900 K": [-0.52, -0.34, -0.16, 0.04]}, "conductivity_mass_in_electron_masses": {"300 K": [0.67, 0.67, 0.68, 0.81], "600 K": [0.79, 0.79, 0.8, 0.88], "900 K": [0.89, 0.89, 0.9, 0.95]}, "seebeck_mass_in_electron_masses": {"300 K": [2.7, 2.7, 2.7, 3.1], "600 K": [3.2, 3.2, 3.2, 3.7], "900 K": [3.6, 3.6, 3.6, 3.8]}, "highest_power_factor_over_relaxation_time_1e10_W_per_m_K2_s": {"300 K": 27, "600 K": 92, "900 K": 140}, "doping_at_that_power_factor_per_cm3": {"300 K": 4e+20, "600 K": 1e+21, "900 K": 1e+21}, "seebeck_coefficient_at_that_power_factor_microvolt_per_K": {"300 K": 138, "600 K": 170, "900 K": 221}, "gap_of_these_bands_eV": 2.41}, "structure": {"cell": {"a": 3.541, "c": 21.426}, "sites": [["Au", "3a", 0, 0, 0], ["Al", "3b", 0, 0, 0.5], ["S", "6c", 0, 0, 0.1074]], "relaxed_in": "r²SCAN", "starting_structure": "a calculated one from the Open Quantum Materials Database"}, "ground_state": {"method": "r²SCAN", "program": "dft", "energy_above_hull_meV_per_atom": 0, "magnetic_order": "none"}, "notes_on_the_results": {"notes": ["The bands are r²SCAN's, corrected by a fit to HSE06's own levels at 60 k-points. Near the edges the fit misses a point that is left out of it by about 2 meV, on average.", "The bands have a gap of 2.41 eV, against a gap of 1.93 eV in r²SCAN with spin–orbit coupling.", "Within 0.3 eV of their top, the valence bands have maxima at a point near k = (0, 0.16, 1.02) (6 valleys), at the zone-boundary point k = (0, 0, 1.5) (one valley, 0.04 eV lower), at the zone-boundary point k = (0, 0.5, 1) (3 valleys, 0.16 eV lower), at a point near k = (0.24, 0.36, 1.23) (2 valleys, 0.18 eV lower) and further off at other points. Here k is in the reciprocal axes of the conventional cell. Valleys with a barrier of under 15 meV between them count as one.", "The highest power factor is sought among the dopings of 10¹⁷ to 10²¹ per cm³ that give the coefficient the carriers' own sign, and leave the Fermi level within 0.5 eV of the gap. At 600 and 900 K it is still rising at one of those limits."]}, "run_times": {"this_property": ["r²SCAN+SOC single point with band energies, 4 runs (4 atoms, 196 k-points): from 13 s (bands at 12 k-points) to 22 s (bands at 66 k-points) on 4 vCPUs (Intel Xeon), summing to 65 s.", "r²SCAN+SOC single point with band energies, 2 runs (4 atoms, 196 k-points): 17 s (bands at 283 k-points) and 18 s (bands at 220 k-points) on 16 vCPUs (Intel Xeon).", "Gaussian-process model of a hybrid's correction to the bands, 3 runs: 1 to 2 s each on 4 vCPUs (AMD EPYC), summing to 5 s.", "HSE06+SOC single point with band energies, 2 runs (4 atoms, 81 k-points, light settings): 32 s (bands at 20 k-points) and 45 s (bands at 28 k-points) on 16 vCPUs (Intel Xeon).", "BoltzTraP2, band interpolation and Boltzmann transport (4 atoms, 5 bands, 579 irreducible k-points): 9 s on 4 vCPUs (AMD EPYC).", "BoltzTraP2, band interpolation and search for valleys (4 atoms, 5 bands, 579 irreducible k-points): 8 s on 4 vCPUs (AMD EPYC).", "Together these used 36 vCPU-minutes."]}}